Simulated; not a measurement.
{"formula": "Cs2NaYCl6", "space_group": "Fm-3m", "property": "dielectric response", "method": {"name": "r²SCAN perturbation theory for the field, and r²SCAN+rVV10 finite displacements for the vibrations, at 0 K", "program": "dft", "known_error": "In our tests against measurements, in r²SCAN, electronic permittivities of main-group and closed-shell compounds were typically 4% too high (65 crystals), and static ones under 20 were 4% off (85, mostly measured at room temperature)."}, "notes": ["The indices and the reflectance, at normal incidence, hold well below the gap and above the vibrations, and the polarisability is by Clausius and Mossotti's relation.", "Tensors have x along a and y in the plane of a and b, and a Born tensor is that of the atom at its site's listed position, with a row for each direction of the field.", "The listed frequencies are harmonic, at Γ and transverse, with each degenerate set given once. Stability away from Γ wasn't calculated.", "The remaining notes are on the crystal's structure and ground state.", "The gap of a halide in r²SCAN+rVV10 is typically 25 to 35% too narrow, by our tests."], "structure": {"cell": {"a": 10.64}, "sites": [["Cs", "8c", 0.25, 0.25, 0.25], ["Na", "4a", 0, 0, 0], ["Y", "4b", 0.5, 0.5, 0.5], ["Cl", "24e", 0.254, 0, 0]], "relaxed_in": "r²SCAN+rVV10", "starting_structure": "a measured one from the Crystallography Open Database"}, "values": {"static_permittivity": 7.33, "electronic_permittivity": 2.7, "ionic_permittivity": 4.63, "refractive_index": 1.64, "principal_refractive_indices": [1.642, 1.642, 1.642], "birefringence": 0.0, "reflectance_below_the_gap": 0.059, "electronic_polarisability_Å3_per_formula_unit": 26.0, "static_permittivity_tensor": [[7.33, 0, 0], [0, 7.33, 0], [0, 0, 7.33]], "electronic_permittivity_tensor": [[2.7, 0, 0], [0, 2.7, 0], [0, 0, 2.7]], "born_charges_e": [{"site": "Cs", "mean": 1.31}, {"site": "Na", "mean": 1.24}, {"site": "Y", "mean": 3.38}, {"site": "Cl", "mean": -1.21, "tensor": [[-1.83, 0, 0], [0, -0.89, 0], [0, 0, -0.89]]}], "infrared_active_frequencies_cm-1": [58, 111, 197, 276], "permittivity_that_each_adds": [2.22, 1.7, 0.03, 0.68], "other_optical_frequencies_cm-1": [24, 47, 80, 125, 235, 295], "highest_polar_longitudinal_frequency_cm-1": 314}, "measured": ["Measured: highest zone-centre phonon 285 cm⁻¹ (Raman spectroscopy)."], "ground_state": {"method": "r²SCAN+rVV10", "program": "dft", "energy_above_hull_meV_per_atom": 0, "magnetic_order": "none"}, "notes_on_the_results": {"notes": ["Of the 4.63 that the ions add to the mean permittivity, 2.22 comes from the vibration at 58 cm⁻¹ (kinetic energy 55% Cs, 29% Cl and 13% Y), 1.70 from that at 111 cm⁻¹ (64% Cl, 22% Y and 14% Na) and 0.68 from that at 276 cm⁻¹ (68% Cl and 29% Y). The polar vibrations' mean frequency, weighted by what each adds and taken over inverse squares, is 76 cm⁻¹.", "The lowest optical vibration's kinetic energy is 100% Cl, and the highest one's 100% Cl.", "The structure's symmetry forbids piezoelectricity."]}, "run_times": {"this_property": ["r²SCAN+rVV10 finite-difference Γ-point phonons with their ground state (10 atoms, 3×3×3 k-mesh): 15 s on 16 vCPUs (AMD EPYC).", "r²SCAN DFPT permittivity and Born charges with their ground state (10 atoms, 3×3×3 k-mesh, further k-points of its own for the field's response): 16 s on 4 vCPUs (AMD EPYC).", "Together these used 5.1 vCPU-minutes."]}}